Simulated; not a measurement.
{"formula": "Zr2Pd4Pt", "space_group": "C2/m", "property": "orbital make-up of the electronic states", "method": {"name": "r²SCAN, with Löwdin's projections of the states", "program": "our DFT code", "known_error": "In our tests on 61 crystals, our DFT code and VASP agreed within 0.05 eV on a centre and 1 point on a share nine times in ten, but another choice of orbitals often changes a share by 10 to 60% of itself, and typically moves a centre by 0.1 eV, or by 0.3 for an early metal's d and 0.7 for a metal's p."}, "notes": ["Our DFT code projects the states on free atoms' orbitals, made orthogonal by Löwdin's method, and our own script averages over energy, so counts and shares are approximate.", "A shell's centre is the mean energy of the middle 80% of its filled states, over all its element's atoms, and its marks are the means around their 10% and 90% points. Its count includes its share of the bonds, so a formally empty shell has one too.", "Energies are from the Fermi level, and states are counted down to −12 eV, or −17 for Zr 4d. A shell may have gaps between its marks, so its centre is a mean and needn't be a level. Weight in a distant band can pull a mark far out, and the centre too.", "Densities of states are of both spins, and are converged to about 5%, except beside narrow peaks and in dips. Those at the Fermi level are averaged over about 0.1 eV, so beside a steep edge they take in its tail.", "The rest of the states lies in shells that aren't named, such as most elements' outer s, or in no orbital, as between the atoms. Most metals' empty p shells aren't projected on, so their neighbours' counts and shares take in part of that weight.", "These states are calculated without spin–orbit coupling, which would split Pt 5d."], "values": {"filled_shells": {"Zr 4d": {"electrons_per_atom": 2.9, "centre_eV": -2.78, "lower_mark_eV": -5.2, "upper_mark_eV": -0.4}, "Pd 4d": {"electrons_per_atom": 9.2, "centre_eV": -3.06, "lower_mark_eV": -4.8, "upper_mark_eV": -1.4}, "Pt 5d": {"electrons_per_atom": 9.0, "centre_eV": -3.61, "lower_mark_eV": -5.2, "upper_mark_eV": -1.3}}, "states_at_the_fermi_level_per_eV_per_atom": 0.34, "mean_states_per_eV_per_atom_in_ranges_from_the_fermi_level": {"−1.5 to 0 eV": 0.82, "−0.3 to 0 eV": 0.44, "0 to 0.3 eV": 0.35, "0 to 1.5 eV": 0.48}, "shares_at_the_fermi_level_percent": {"Zr 4d": 46, "Pd 4d": 18, "Pt 5d": 8, "the rest": 28}, "states_at_the_fermi_level_per_eV_per_atom_of_its_element": {"Zr 4d": 0.56, "Pd 4d": 0.11, "Pt 5d": 0.18}}, "structure": {"cell": {"a": 9.207, "b": 3.902, "c": 6.487, "beta": 96.42}, "sites": [["Zr", "4i", 0.4218, 0, 0.2686], ["Pd", "4i", 0.1373, 0, 0.4235], ["Pd", "4i", 0.2861, 0, 0.8583], ["Pt", "2a", 0, 0, 0]], "relaxed_in": "r²SCAN", "starting_structure": "a calculated one from the Alexandria database"}, "ground_state": {"method": "r²SCAN", "program": "our DFT code", "energy_above_hull_meV_per_atom": 86, "magnetic_order": "none"}, "notes_on_the_results": {"notes": ["Within 1.5 eV of the Fermi level the density of states, per eV and atom and averaged over about 0.1 eV, is highest (1.28) at −1.30 eV. Within 1.5 eV of the Fermi level it is lowest (0.33) at +0.35 eV."]}, "run_times": {"this_property": ["Our DFT code, r²SCAN single point with density of states (7 atoms, 600 k-points, 3,240-point k-mesh for the density of states): 35 s on 16 vCPUs (AMD EPYC)."]}}